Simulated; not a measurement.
{"formula": "Zr3Rh4Ge4", "space_group": "Immm", "property": "Bader charges", "method": {"name": "r²SCAN, with Bader's analysis of the density", "program": "our DFT code", "known_error": "In our tests on over 100 crystals, our DFT code's and VASP's mean charges of an element differed by 0.01 e in the median, and by about 0.3 e at most, in perchlorates, where our DFT code's match a calculation with all the electrons."}, "notes": ["Sites are numbered by element in the order of the structure's list, and are given only where an element's atoms differ by 0.05 e or more.", "A Bader charge is not an oxidation state: in a salt it's usually smaller, and in an alloy it also counts how the atoms share the space.", "Our own script averages the atoms' charges, and gives any maximum of the density on a bond between two like atoms of a non-metal or metalloid to those atoms.", "Electrons between the atoms, as in an electride, count as an atom's unless the density has a maximum there."], "values": {"mean_charges_e": {"Zr": 1.65, "Rh": -0.81, "Ge": -0.43}, "charges_of_unlike_sites_e": {"Ge1": -0.84, "Ge2": -0.02}, "mean_basin_volumes_Å3": {"Zr": 14.2, "Rh": 17.9, "Ge": 16.8}}, "structure": {"cell": {"a": 3.909, "b": 6.97, "c": 13.325}, "sites": [["Zr", "2a", 0, 0, 0], ["Zr", "4j", 0.5, 0, 0.3749], ["Rh", "8l", 0, 0.296, 0.3255], ["Ge", "4h", 0, 0.1953, 0.5], ["Ge", "4i", 0, 0, 0.2162]], "relaxed_in": "r²SCAN", "starting_structure": "a calculated one from the Alexandria database"}, "ground_state": {"method": "r²SCAN", "program": "our DFT code", "energy_above_hull_meV_per_atom": 25, "magnetic_order": "none"}, "run_times": {"this_property": ["Our DFT code, r²SCAN single point with Bader charges (11 atoms, 540 k-points): 55 s on 4 vCPUs (AMD EPYC)."]}}